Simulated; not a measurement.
{"formula": "CrSn2F6", "space_group": "P-1", "property": "altermagnetism and spin splitting", "method": {"name": "r²SCAN+U+rVV10 (U = 1 eV on Cr)", "program": "dft", "known_error": "Its classing of a given order agreed with a second analysis for all 137 antiferromagnets in our tests, so it is as sure as the calculated order and structure."}, "notes": ["These values belong to the calculated collinear order, which may well not be the real one, and another order would have others.", "The values leave out spin–orbit coupling.", "The remaining notes are on the crystal's structure and ground state.", "In our tests on five chlorides and bromides, the gap in r²SCAN with a U was up to 1.5 eV too narrow. We have tested no fluoride, whose gap may be several eV too narrow.", "r²SCAN+U+rVV10 can choose the wrong magnetic order, or give one to a crystal that really has none."], "caution": "The crystal's structure or ground state is in some doubt; see the notes after the results.", "structure": {"cell": {"a": 4.333, "b": 5.299, "c": 6.578, "alpha": 111.66, "beta": 98.27, "gamma": 91.94}, "sites": [["Cr", "1a", 0, 0, 0], ["Sn", "2i", 0.3865, 0.3245, 0.6703], ["F", "2i", 0.2232, 0.3261, 0.2355], ["F", "2i", 0.303, 0.7743, 0.0847], ["F", "2i", 0.2857, 0.8573, 0.5387]], "relaxed_in": "r²SCAN+U+rVV10 (U = 1 eV on Cr)", "starting_structure": "a calculated one from the Alexandria database"}, "values": {"is_altermagnet": false, "largest_spin_moment_within_a_sphere_μB": 3.01}, "ground_state": {"method": "r²SCAN+U+rVV10", "program": "dft", "energy_above_hull_meV_per_atom": 110, "magnetic_order": "antiferromagnetic", "kind_of_order_is_decided_in_this_method": false}, "notes_on_the_results": {"notes": ["In the calculated order, spins are opposed in all of the Cr–Cr pairs at 4.33 Å and in all at 5.30 Å. The real crystal's pattern can be another.", "It isn't an altermagnet, since a translation takes one spin's atoms to the other's, which makes the two spins' bands the same at every k-point. None of the orders that were searched is one.", "The remaining notes are on the crystal's structure and ground state.", "Started from a learned potential's guess instead, DFT relaxes the crystal into another form, with space group P-1 and 15.39 Å³ per atom, which is 16 meV per atom lower, and which the energy above the hull doesn't count."]}}